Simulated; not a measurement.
{"formula": "ScTi2Ir3", "space_group": "P4/mmm", "property": "orbital make-up of the electronic states", "method": {"name": "r²SCAN, with Löwdin's projections of the states", "program": "our DFT code", "known_error": "In our tests on 61 crystals, our DFT code and VASP agreed within 0.05 eV on a centre and 1 point on a share nine times in ten, but another choice of orbitals often changes a share by 10 to 60% of itself, and typically moves a centre by 0.1 eV, or by 0.3 for an early metal's d and 0.7 for a metal's p."}, "notes": ["Our DFT code projects the states on free atoms' orbitals, made orthogonal by Löwdin's method, and our own script averages over energy, so counts and shares are approximate.", "A shell's centre is the mean energy of the middle 80% of its filled states, over all its element's atoms, and its marks are the means around their 10% and 90% points. Its count includes its share of the bonds, so a formally empty shell has one too.", "Energies are from the Fermi level, and states are counted down to −12 eV, or −17 for Sc 3d and Ti 3d. A shell may have gaps between its marks, so its centre is a mean and needn't be a level. Weight in a distant band can pull a mark far out, and the centre too.", "Densities of states are of both spins, and are converged to about 5%, except beside narrow peaks and in dips. Those at the Fermi level are averaged over about 0.1 eV, so beside a steep edge they take in its tail.", "The rest of the states lies in shells that aren't named, such as most elements' outer s, or in no orbital, as between the atoms. Most metals' empty p shells aren't projected on, so their neighbours' counts and shares take in part of that weight.", "The d shell of Sc is wide enough to take in part of the neighbours' states, so its weight in the filled states and at the Fermi level can be too high.", "These states are calculated without spin–orbit coupling, which would split Ir 5d."], "structure": {"cell": {"a": 2.996, "c": 10.372}, "sites": [["Sc", "1a", 0, 0, 0], ["Ti", "2g", 0, 0, 0.3371], ["Ir", "1d", 0.5, 0.5, 0.5], ["Ir", "2h", 0.5, 0.5, 0.1879]], "relaxed_in": "r²SCAN", "starting_structure": "a calculated one from the Alexandria database"}, "values": {"filled_shells": {"Sc 3d": {"electrons_per_atom": 1.9, "centre_eV": -2.66, "lower_mark_eV": -5.1, "upper_mark_eV": -0.5}, "Ti 3d": {"electrons_per_atom": 2.8, "centre_eV": -3.27, "lower_mark_eV": -5.5, "upper_mark_eV": -0.6}, "Ir 5d": {"electrons_per_atom": 8.0, "centre_eV": -3.57, "lower_mark_eV": -5.3, "upper_mark_eV": -1.8}}, "states_at_the_fermi_level_per_eV_per_atom": 0.66, "mean_states_per_eV_per_atom_in_ranges_from_the_fermi_level": {"−1.5 to 0 eV": 0.41, "−0.3 to 0 eV": 0.55, "0 to 0.3 eV": 0.66, "0 to 1.5 eV": 1.19}, "shares_at_the_fermi_level_percent": {"Ti 3d": 48, "Ir 5d": 24, "Sc 3d": 14, "the rest": 14}, "states_at_the_fermi_level_per_eV_per_atom_of_its_element": {"Sc 3d": 0.54, "Ti 3d": 0.95, "Ir 5d": 0.32}}, "ground_state": {"method": "r²SCAN", "program": "our DFT code", "energy_above_hull_meV_per_atom": 19, "magnetic_order": "none"}, "notes_on_the_results": {"notes": ["Within 1.5 eV of the Fermi level the density of states, per eV and atom and averaged over about 0.1 eV, is highest (1.65) at +1.30 eV. Within 1.5 eV of the Fermi level it is lowest (0.27) at −1.20 eV."]}, "run_times": {"this_property": ["Our DFT code, r²SCAN single point with density of states (6 atoms, 576 k-points, 3,388-point k-mesh for the density of states): 41 s on 4 vCPUs (AMD EPYC)."]}}